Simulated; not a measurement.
{"formula": "Sc3CoSb2", "space_group": "Pnma", "property": "a calculation that gave no result", "of": {"calculation": "a Mössbauer calculation", "settings": {"element": "Sb"}}, "method": {"name": "a Mössbauer calculation, for the crystal as relaxed in r²SCAN", "program": "dft"}, "notes": ["The remaining notes are on the crystal's structure and ground state.", "r²SCAN puts the magnetic metals Cr, Fe and Co too low in energy beside many of their compounds, so one that has been made can seem unstable, most of all where that element is among its competing phases."], "caution": "The crystal's structure or ground state is in some doubt; see the notes after the results.", "structure": {"cell": {"a": 11.217, "b": 4.118, "c": 11.06}, "sites": [["Sc", "4c", 0.0606, 0.25, 0.1257], ["Sc", "4c", 0.2392, 0.25, 0.7885], ["Sc", "4c", 0.382, 0.25, 0.0465], ["Co", "4c", 0.1279, 0.25, 0.3519], ["Sb", "4c", 0.3093, 0.25, 0.4913], ["Sb", "4c", 0.4981, 0.25, 0.8068]], "relaxed_in": "r²SCAN", "starting_structure": "a calculated one from the Alexandria database"}, "ground_state": {"method": "r²SCAN", "program": "dft", "energy_above_hull_meV_per_atom": 55, "magnetic_order": "antiferromagnetic"}, "notes_on_the_results": {"notes": ["The electrons settled in another state when they were calculated again.", "The remaining notes are on the crystal's structure and ground state.", "DFT often gives a metal weak moments that the real one lacks, so this one's may not be real."]}, "run_times": {"this_calculation": ["r²SCAN single point with electric field gradients, 3 runs (24 atoms, 352 k-points, spin-polarised): 5.2 to 17 min each on 16 vCPUs, summing to 35 min."]}}